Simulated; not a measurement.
{"material": "GaN with Sc on 41.7% of the cation sites, as a (0001) film at -1% biaxial strain", "wanted": "its permittivity, stiffness and piezoelectric constants", "series": ["GaN with n Sc on cation sites, in a cell of 48 formula units, as a film at -1% strain: the number n changes", "GaN with 20 Sc on cation sites, in a cell of 48 formula units, as a film: the strain changes"], "method": "Plane-wave PAW DFT in our DFT code, at 0 K, in a neutral periodic cell of 48 formula units, Ga28Sc20N48, with a smooth cutoff centred at 570 eV (510 in HSE06). Structures were searched with the learned potential PET-MAD, and relaxed on the forces of r²SCAN+rVV10. The cations are in one fixed quasi-random arrangement. The film is a bulk cell with no surfaces, whose plane is held at this strain from the same composition's stress-free wurtzite phase (positive is tensile). Its height is free. Values in r²SCAN, PBEsol and LDA are each relaxed again in that functional, on its own lattice. Gaps are between the last filled and the first empty level on four k-points that include Γ, after a search for lower electronic states, and HSE06's are on the r²SCAN+rVV10 structures. Optical permittivities and Born charges are by perturbation theory, on k-points that our DFT code refines. The ions' harmonic response, the stiffness and the Berry phases are by finite differences on a shifted 2×2×2 k-mesh.", "definitions": "Permittivities are relative and at fixed strain, stiffnesses are at fixed field, and piezoelectric constants are the proper ones. All are those of one domain, with no part from moving walls, hopping defects or a change of phase. Axis 3 is c, from a cation to the anion that it bonds along c, and the tensors are averaged about it. d33f = e33/C33 and e31f = e31 − e33·C13/C33 are a clamped film's, kt² = e33²/(e33² + ε₀·ε33·C33), and the sound speed is the longitudinal one at open circuit. Stiffnesses are the slopes of the stress in the strained state, and C13 is that of σ3. The effective polar frequency is that at which one vibration with all the Born charges' strength would give the ions' part of the permittivity. The shifts are means along axis 3, for a field or a strain along it, and linearity is tested only there. Coordinations are Hoppe's effective ones.", "known_errors": ["Mean errors of r²SCAN+rVV10 against measurements at room temperature, with marks that were set beforehand: undoped wurtzites' stiffness, 5% on 15 values (mark 10%); undoped wurtzites' piezoelectric constants, 17% on 6 values (mark 20%); undoped wurtzites' static permittivity, 8% on 5 values (mark 15%); d33 in wurtzite alloys other than AlScN, 57% on 4 values (mark 30%), which misses; their gain in d33, 37% on 6 changes with doping (mark 50%); wurtzites' optical permittivity, 12% on 11 values (mark 10%) and 37% on 5 changes with doping (mark 50%), which misses.", "For GaN alone, the sizes were off by these amounts: static permittivity +0 to +1% (2 values); stiffness −2 to +5% (5 values); optical permittivity +1% (1 value).", "Most alloys' measured values are films' or resonators', and laboratories differ by up to about half, so that error may not all be the method's. Strained films, GaN's piezoelectric constants and hosts other than AlN, GaN and ZnO weren't checked against measurements.", "Against denser k-meshes, in three alloys, the semilocal permittivities, stiffnesses and e33 moved by 0.2% at most, and the shears' e by under 2%.", "In 8 polar cells VASP, along our DFT code's patterns of shifts, differed on average by 12.6% in the ions' part of ε33, 1.2% in e33 and 0.3% in C33.", "In 12 nitride alloys, the standard deviation between two or three quasi-random arrangements was 0 to 8% in e33, 1 to 12% in d33f and 0 to 5% in ε33."], "phases": {"wurtzite": {"static_permittivity_33": {"r²SCAN+rVV10": 13.05, "r²SCAN": 13.08, "PBEsol": 13.78, "LDA": 13.46}, "static_permittivity_11": {"r²SCAN+rVV10": 10.7, "r²SCAN": 10.77, "PBEsol": 11.32, "LDA": 11.04}, "optical_permittivity_33": {"r²SCAN+rVV10": 5.98, "r²SCAN": 5.96, "PBEsol": 6.52, "LDA": 6.45}, "optical_permittivity_11": {"r²SCAN+rVV10": 5.79, "r²SCAN": 5.77, "PBEsol": 6.28, "LDA": 6.22}, "e33_C_per_m2": {"r²SCAN+rVV10": 1.59, "r²SCAN": 1.48, "PBEsol": 1.55, "LDA": 1.68}, "e31_C_per_m2": {"r²SCAN+rVV10": -0.6, "r²SCAN": -0.57, "PBEsol": -0.59, "LDA": -0.62}, "e15_C_per_m2": {"r²SCAN+rVV10": -0.3, "r²SCAN": -0.28, "PBEsol": -0.3, "LDA": -0.32}, "d33f_pm_per_V": {"r²SCAN+rVV10": 6.98, "r²SCAN": 6.4, "PBEsol": 7.14, "LDA": 7.47}, "e31f_C_per_m2": {"r²SCAN+rVV10": -1.52, "r²SCAN": -1.39, "PBEsol": -1.49, "LDA": -1.66}, "thickness_coupling_kt2_percent": {"r²SCAN+rVV10": 8.8, "r²SCAN": 7.5, "PBEsol": 8.3, "LDA": 9.5}, "C33_GPa": {"r²SCAN+rVV10": 228, "r²SCAN": 231, "PBEsol": 218, "LDA": 225}, "C11_GPa": {"r²SCAN+rVV10": 282, "r²SCAN": 280, "PBEsol": 269, "LDA": 284}, "C12_GPa": {"r²SCAN+rVV10": 148, "r²SCAN": 144, "PBEsol": 142, "LDA": 154}, "C13_GPa": {"r²SCAN+rVV10": 132, "r²SCAN": 128, "PBEsol": 127, "LDA": 138}, "C44_GPa": {"r²SCAN+rVV10": 70, "r²SCAN": 71, "PBEsol": 66, "LDA": 68}, "sound_speed_along_c_km_per_s": {"r²SCAN+rVV10": 7.12, "r²SCAN": 7.14, "PBEsol": 6.93, "LDA": 7.0}, "gap_eV": {"r²SCAN+rVV10": 3.16, "r²SCAN": 3.17, "PBEsol": 2.72, "LDA": 2.89, "HSE06": 3.97}, "lattice_constants_A": {"r²SCAN+rVV10": [3.3, 5.246], "r²SCAN": [3.304, 5.264], "PBEsol": [3.298, 5.245], "LDA": [3.27, 5.191]}, "what_explains_them_in_r²SCAN+rVV10": {"c_over_a": 1.59, "mean_u": 0.3844, "least_and_most_buckling_of_a_column_A": [0.48, 0.68], "volume_per_cation_site_A3": 24.73, "density_g_per_cm3": 4.929, "by_element": {"Ga": {"coordination": 4.0, "bond_A": 1.958, "bader_charge_e": 1.64, "born_charge_11_33_e": [2.73, 2.82], "shift_against_N_pm_per_MV_per_cm": 0.28, "shift_against_N_pm_per_percent_of_strain": 0.77}, "Sc": {"coordination": 4.0, "bond_A": 2.071, "bader_charge_e": 1.88, "born_charge_11_33_e": [3.05, 3.24], "shift_against_N_pm_per_MV_per_cm": 0.37, "shift_against_N_pm_per_percent_of_strain": 1.99}, "N": {"coordination": 3.9, "bond_A": 1.997, "bader_charge_e": -1.74, "born_charge_11_33_e": [-2.86, -3.0]}}, "mean_stress_in_the_plane_GPa": -2.6, "effective_polar_frequency_11_33_per_cm": [546, 477], "ions'_part_of_the_permittivity_33": {"linear": 7.07, "between fields of ±1 MV/cm": 7.07}, "with_the_ions_clamped": {"e33_C_per_m2": -0.93, "C33_GPa": 348}, "ions'_part_of_e33_C_per_m2": {"linear": 2.52, "between strains of ±0.5%": 2.52}}}}, "changes": {"from": "GaN with Sc on 41.7% of the cation sites, as a (0001) film at 0% biaxial strain", "the wurtzite phase's static permittivity along c": {"r²SCAN+rVV10": -0.73, "r²SCAN": -0.7, "PBEsol": -0.78, "LDA": -0.8, "methods_agree_on_the_sign": "yes"}, "the wurtzite phase's e33, in C/m²": {"r²SCAN+rVV10": -0.4, "r²SCAN": -0.38, "PBEsol": -0.41, "LDA": -0.43, "methods_agree_on_the_sign": "yes"}, "the wurtzite phase's d33 with its plane clamped, in pm/V": {"r²SCAN+rVV10": -2.95, "r²SCAN": -2.68, "PBEsol": -3.13, "LDA": -3.34, "methods_agree_on_the_sign": "yes"}, "the wurtzite phase's thickness coupling kt², in %": {"r²SCAN+rVV10": -5.1, "r²SCAN": -4.6, "PBEsol": -5.2, "LDA": -5.8, "methods_agree_on_the_sign": "yes"}, "the wurtzite phase's C33, in GPa": {"r²SCAN+rVV10": 27, "r²SCAN": 26, "PBEsol": 27, "LDA": 29, "methods_agree_on_the_sign": "yes"}}, "r²SCAN+rVV10_structure_of_the_wurtzite_phase": {"cell_A": [[9.899, 0.0, 0.0], [0.0, 11.43, 0.0], [0.0, 0.0, 10.492]], "fractional_positions": {"Ga": "0.9982 0.0035 0.9971; 0.1664 0.2440 0.9977; 0.9941 0.0039 0.5040; 0.1561 0.2523 0.5047; 0.9958 0.1679 0.7527; 0.1610 0.4134 0.7514; 0.9963 0.6684 0.2562; 0.1599 0.9193 0.2533; 0.9932 0.4966 0.5074; 0.9961 0.6677 0.7467; 0.1616 0.9199 0.7496; 0.3334 0.1703 0.2573; 0.5028 0.4118 0.2579; 0.5082 0.2490 0.5037; 0.5017 0.7509 0.9999; 0.5070 0.9205 0.2529; 0.5030 0.9145 0.7497; 0.8335 0.2500 0.9963; 0.6738 0.0010 0.5055; 0.8341 0.2498 0.5090; 0.6730 0.1645 0.7500; 0.8328 0.4159 0.7511; 0.6638 0.4975 0.9987; 0.8363 0.9131 0.2544; 0.6770 0.4997 0.5042; 0.8326 0.7484 0.5033; 0.6724 0.6679 0.7539; 0.8382 0.9181 0.7468", "Sc": "0.0013 0.1608 0.2478; 0.1629 0.4130 0.2476; 0.9963 0.4966 0.9896; 0.1592 0.7565 0.0006; 0.1563 0.7539 0.4966; 0.3320 0.9998 0.0050; 0.5011 0.2518 0.9982; 0.3337 0.0033 0.4858; 0.3297 0.1633 0.7403; 0.5070 0.4172 0.7405; 0.3363 0.4974 0.0009; 0.3341 0.6714 0.2481; 0.3303 0.4949 0.4949; 0.5105 0.7529 0.5012; 0.3317 0.6705 0.7506; 0.6723 0.9974 0.9932; 0.6682 0.1637 0.2539; 0.8316 0.4176 0.2504; 0.8347 0.7518 0.9951; 0.6686 0.6663 0.2447", "N": "0.9970 0.9906 0.1840; 0.1739 0.2412 0.1843; 0.9947 0.1668 0.4477; 0.1504 0.4128 0.4448; 0.9989 0.0045 0.6902; 0.1527 0.2529 0.6901; 0.9984 0.1680 0.9413; 0.1674 0.4048 0.9395; 0.9986 0.5106 0.1869; 0.1570 0.7557 0.2029; 0.9875 0.6580 0.4437; 0.1515 0.9265 0.4373; 0.9979 0.5003 0.6971; 0.1552 0.7562 0.6962; 0.9991 0.6653 0.9304; 0.1585 0.9268 0.9355; 0.3341 0.0017 0.2110; 0.4942 0.2499 0.1987; 0.3313 0.1836 0.4479; 0.5156 0.4128 0.4482; 0.3336 0.9868 0.6874; 0.5107 0.2420 0.6903; 0.3288 0.1673 0.9371; 0.5063 0.4198 0.9353; 0.3412 0.4951 0.2043; 0.5021 0.7624 0.1882; 0.3343 0.6705 0.4480; 0.5154 0.9242 0.4381; 0.3233 0.4960 0.6944; 0.5123 0.7510 0.6976; 0.3356 0.6719 0.9522; 0.4998 0.9100 0.9356; 0.6731 0.9923 0.1920; 0.8352 0.2496 0.1822; 0.6725 0.1651 0.4524; 0.8342 0.4115 0.4505; 0.6703 0.9987 0.6942; 0.8337 0.2507 0.6954; 0.6744 0.1688 0.9369; 0.8213 0.4113 0.9376; 0.6564 0.4937 0.1849; 0.8417 0.7536 0.1933; 0.6775 0.6601 0.4418; 0.8348 0.9152 0.4443; 0.6811 0.5080 0.6896; 0.8337 0.7528 0.6923; 0.6605 0.6614 0.9430; 0.8452 0.9207 0.9303"}}, "run_times": ["one phase's search with PET-MAD, and its r²SCAN+rVV10 relaxations in our DFT code, 2 runs (96 atoms): 163 to 249 s each on 4 vCPUs (AMD EPYC).", "one phase's r²SCAN+rVV10 relaxations in our DFT code as a clamped film, with starts and steps from PET-MAD (96 atoms): 126 s on 8 vCPUs (AMD EPYC).", "r²SCAN+rVV10 relaxations and responses to fields and strains, for 1 phase, in our DFT code (96 atoms): 107 s on one H200.", "the phases relaxed again in r²SCAN, in our DFT code, with steps from PET-MAD (96 atoms): 151 s on 8 vCPUs (AMD EPYC).", "r²SCAN relaxations and responses to fields and strains, for 1 phase, in our DFT code (96 atoms): 86 s on one H200.", "the phases relaxed again in PBEsol, in our DFT code, with steps from PET-MAD (96 atoms): 82 s on 8 vCPUs (AMD EPYC).", "PBEsol relaxations and responses to fields and strains, for 1 phase, in our DFT code (96 atoms): 68 s on one H200.", "the phases relaxed again in LDA, in our DFT code, with steps from PET-MAD (96 atoms): 95 s on 8 vCPUs (AMD EPYC).", "LDA relaxations and responses to fields and strains, for 1 phase, in our DFT code (96 atoms): 61 s on one H200.", "HSE06 single points in our DFT code, with a search for lower electronic states (96 atoms): 20 s on one H200."]}